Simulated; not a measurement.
{"formula": "La3Hf2N6", "space_group": "I4/mmm", "property": "electric field gradients and quadrupole couplings", "method": {"name": "r²SCAN", "program": "dft", "known_error": "In our tests on 74 crystals, none a known magnet or with a U, 83 quadrupole couplings lay typically 10% from the measured ones, but small ones can be far off, and in four salts with nearly degenerate d orbitals Fe's Mössbauer splittings were mostly 1.6 to 3 times too large."}, "notes": ["The gradients are for atoms at rest. Vzz is the tensor's principal value of largest size. A coupling is the size of eQVzz/h, for the isotope's tabulated quadrupole moment Q (Stone, IAEA, INDC(NDS)-0833, 2021). A site's number counts its element's sites in the structure's order.", "Spin–orbit coupling is left out, which can move the gradients at and beside Hf. In our tests it moved some heavy elements' by next to nothing, and Bi's in Bi₂Se₃ by over half.", "The gradients are those of the magnetic state, whose order, uneven filling of the orbitals or slight distortion can give a site a gradient or an asymmetry that the structure's symmetry forbids. Where it makes a site's atoms differ, the largest is given. An NQR line leaves out the hyperfine field of that order, which would split it."], "caution": "Some of these results are doubtful; see the notes after them.", "structure": {"cell": {"a": 4.13, "c": 20.652}, "sites": [["La", "2a", 0, 0, 0], ["La", "4e", 0, 0, 0.1852], ["Hf", "4e", 0, 0, 0.3979], ["N", "4e", 0, 0, 0.2992], ["N", "8g", 0, 0.5, 0.0807]], "relaxed_in": "r²SCAN", "starting_structure": "a calculated one from the Alexandria database"}, "values": {"sites": {"La1": {"Vzz_1e21_V_per_m2": -7.48, "asymmetry": 0.0, "isotope": "139La", "quadrupole_coupling_size_MHz": 37.3, "highest_NQR_line_MHz": 7.99}, "La2": {"Vzz_1e21_V_per_m2": -16.3, "asymmetry": 0.0, "isotope": "139La", "quadrupole_coupling_size_MHz": 81.4, "highest_NQR_line_MHz": 17.4}, "Hf": {"Vzz_1e21_V_per_m2": 36.9, "asymmetry": 0.0, "isotope": "177Hf", "quadrupole_coupling_size_MHz": 3006, "highest_NQR_line_MHz": 644}, "N1": {"Vzz_1e21_V_per_m2": -3.89, "asymmetry": 0.0, "Vzz_axis": "along c (towards a neighbouring Hf)", "isotope": "14N", "quadrupole_coupling_size_MHz": 1.92, "highest_NQR_line_MHz": 1.44}, "N2": {"Vzz_1e21_V_per_m2": -3.31, "asymmetry": 0.4, "Vzz_axis": "at right angles to c", "isotope": "14N", "quadrupole_coupling_size_MHz": 1.63, "highest_NQR_line_MHz": 1.39}}}, "ground_state": {"method": "r²SCAN", "program": "dft", "energy_above_hull_meV_per_atom": 81, "magnetic_order": "ferromagnetic", "kind_of_order_is_decided_in_this_method": false}, "notes_on_the_results": {"notes": ["By Löwdin's projections, N1's p orbital along the axis of Vzz holds 1.42 electrons, and the two across it 1.37 each on average; N2's p orbital along the axis of Vzz holds 1.46 electrons, and the two across it 1.35 each on average. These counts move charge from anions to cations, so they compare only between sites with like neighbours, and to about 0.03 electron. In our tests an imbalance of under 0.2 electron followed the gradient poorly.", "At La1, La2 and Hf, a coarser mesh of k-points may change the gradient by up to a quarter, or by 0.04 × 10²¹ V/m² where it is small.", "The remaining notes are on the crystal's structure and ground state.", "The magnetic order is undecided, since the lowest states are too close to rank with confidence. DFT often gives a metal weak moments that the real one lacks, so this one's may not be real."]}, "run_times": {"this_property": ["r²SCAN single point with electric field gradients, 2 runs (11 atoms, spin-polarised): 11 s (576 k-points) and 30 s (1,024 k-points) on 16 vCPUs.", "r²SCAN single point (11 atoms, 576 k-points, spin-polarised): 29 s on 16 vCPUs (Intel Xeon).", "Together these used 19 vCPU-minutes."]}}